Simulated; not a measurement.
{"formula": "NaTlUBr6", "space_group": "P-31c", "property": "magnetic ground state among collinear orders", "method": {"name": "r²SCAN+U (U = 1 eV on uranium)", "program": "dft", "known_error": "On oxides and halides of Ce and uranium we have tested it on only two measured magnets, which are too few to give its error."}, "notes": ["The moments are spins alone, and a site's is that within a sphere whose radius is about 0.4 of its atom's shortest bond.", "The values with spin–orbit coupling rest on a further run, with no atom moved and the spins started along c. All the others leave it out. A small change in an actinide's spin doesn't show that the coupling matters little.", "The moments on uranium are the spins alone, without the orbital moment, which opposes the spin and is usually as large or larger. The real moments on uranium, and their order, may be quite different, or they may vanish.", "In our tests on UO₂, CeO₂ and CeF₃, the gap in r²SCAN+U was about 1 to 3 eV too narrow (against the measured gaps in Chen and Kaltsoyannis, J. Phys. Chem. C 126, 11426, 2022; Lukens et al., Chemical Science, 2023; and Itoh et al., Journal of Luminescence, 2009).", "With spin–orbit coupling a gap in r²SCAN+U is usually too narrow, so it needn't be nearer the real one than the gap without."], "caution": "Some of these results are doubtful; see the notes after them.", "values": {"magnetic_order": "ferromagnetic", "kind_of_order_is_decided_in_this_method": false, "net_moment_μB_per_formula_unit": 2.0, "magnetisation_T": 0.069, "site_moments_μB": {"U": 1.97}, "with_spin_orbit": {"sizes_of_spin_moments_μB": {"U": 1.85}, "net_spin_moment_μB_per_formula_unit": 1.9}, "without_it_on_the_same_k_points": {"sizes_of_spin_moments_μB": {"U": 1.97}, "net_spin_moment_μB_per_formula_unit": 2.0}, "list_of_orders": [{"order": "parallel spins", "energy_meV_per_magnetic_atom": 0}, {"order": "spins opposed in none of the U–U pairs at 7.46 Å and half at 8.26 Å", "energy_meV_per_magnetic_atom": 0.0}, {"order": "spins opposed in none of the U–U pairs at 7.46 Å and all at 8.26 Å", "energy_meV_per_magnetic_atom": 0.0}, {"order": "spins opposed in 2/3 of the U–U pairs at 7.46 Å and 2/3 at 8.26 Å", "energy_meV_per_magnetic_atom": 0.1}]}, "structure": {"cell": {"a": 7.456, "c": 14.088}, "sites": [["Na", "2c", "1/3", "2/3", 0.25], ["Tl", "2b", 0, 0, 0], ["U", "2d", "2/3", "1/3", 0.25], ["Br", "12i", 0.0175, 0.3748, 0.634]], "relaxed_in": "r²SCAN+U (U = 1 eV on uranium)", "starting_structure": "a calculated one from the Alexandria database"}, "ground_state": {"method": "r²SCAN+U", "program": "dft", "energy_above_hull_meV_per_atom": 13}, "notes_on_the_results": {"notes": ["By their coarse meshes of k-points, the list's energies can be several meV off.", "The magnetic order is undecided, since the lowest states are too close to rank with confidence. One of them has opposed spins and no net moment, and the values are for another. The spins lie 7.5 Å or more apart and hardly couple, so they would be paramagnetic at all but the lowest temperatures.", "This is the lowest state found from seven collinear starts. The list's distances and energies, per U, are from rougher runs with fewer k-points, on the structure relaxed from parallel spins. The gap depends on the order: in r²SCAN+U and on the same k-points, another state, with opposed spins and no net moment, has a gap that is 0.09 eV wider. The list leaves out further states, from +0.1 up.", "The electrons with a U may settle in several states, and this is the lowest that a search found in this cell."]}}